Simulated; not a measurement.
{"material": "amorphous Zr₁O₁.₇₁N₀.₁₉ on monolayer MoS₂", "family": "amorphous insulators on monolayer channels", "design": {"channel": "MoS2", "host": "Zr", "guest": null, "share": 0.3, "nitrogen": 0.1}, "what": "one periodic stack of amorphous Zr₁O₁.₇₁N₀.₁₉ and monolayer MoS₂, with two interfaces", "formula": "Mo12Zr38H8N8O68S24", "method": "A stack is periodic, with one perfect trigonal prismatic sheet of 12 formula units between the two faces of a film of the insulator. The film was melted and quenched alone by the learned potential PET-MAD, with every mass set to 25 u, and four hydrogens on each face, which extra anions balance (two H₂O in an oxide). Restraints kept it within 21 Å, the anions apart, and each hydrogen on an anion near its face. That potential, with D3's dispersion, laid the sheet on the film and set the stack's height. Then r²SCAN+rVV10 relaxed its atoms for up to about eight steps at Γ, and r²SCAN at one other k-point lined up the sheet and the film's middle by the potentials at their atoms. The insulator's edges are medians over 6 cells of the glass alone, which PET-MAD quenched and r²SCAN relaxed. They are from PBE0 with 1/ε∞ of exact exchange, in one snapshot of PET-MAD's zero-point and 300 K vibrations. The sheet is cut from the 2H crystal, as r²SCAN+rVV10 relaxes that. Its edges are the free sheet's in HSE06, each moved as spin–orbit coupling moves r²SCAN's. The code is our DFT code, but for the crystal, the spin–orbit shifts and the glass's ε∞, which are VASP's.", "check_against_measurements": {"summary": "This method failed its check, against 20 barriers for holes by photoemission on MoS₂ and WS₂ of one or more layers. A change of insulator was 1.31 eV off (root mean square), where 0.5 was allowed and predicting no change gives 1.28. The values were 1.0 eV off, and the worst, one each of TiO₂ and ZnO, 2.5 eV. Three changes of channel on silica were 0.95 eV off, against 0.57. Six conduction edges by internal photoemission were from 0.4 eV too low to 1.4 eV too high. These figures are from before hydrogen was tethered to the anions in the melt. The channel's gap, which the barrier for electrons subtracts, is unchecked, as are the density, the permittivity and the bonds.", "properties": {}}, "caveats": ["The barriers rest on the dipoles of the film's faces, which the potential and the assumed amount of hydrogen set, and the standard errors leave that out. The potential feels no long-range field, and nothing keeps a film unpolarised. So a stack's barriers are for the film's middle, between faces whose own can differ by 2 eV. An insulator that is grown on a sheet may meet it quite differently, and its screening of the sheet's gap isn't included.", "A stack has a gap if r²SCAN gives it over 0.3 eV at its one k-point. The others are averaged in, and the mean is unsound if they are the majority.", "By our own rule, a cell is partly crystallised if its cations' strongest Bragg peak is over half a perfect crystal's. Glassy ones have 0.15 to 0.4 of it, and some lie between.", "The hybrid's gaps of these glasses can miss those of real films by about 2 eV either way. Silica's is 9.9 eV against a measured 8.9 (Afanas'ev and Stesmans, 2000).", "The quick quench leaves defects in some films, such as molecules of water, or silicon with under four anions."], "against_photoemission": "This very pair wasn't compared. In the check's ZrO₂ on monolayer MoS₂, the barrier for holes is 1.51 eV below one group's measured value. In the check's ZrO₂ on multilayer MoS₂, the barrier for holes is 0.23 eV above one group's measured value. Those two groups' measurements conflict by about 1.7 eV, once the calculated change with thickness is allowed for. Nitrogen moves the valence edge, and this design may miss by another amount.", "this_stack": {"electron_barrier_ev": 1.618, "hole_barrier_ev": 1.032, "r2scan_gap_at_one_k_point_ev": 1.758}, "mean_of_all_stacks": {"electron_barrier_ev": 1.592, "hole_barrier_ev": 1.056, "percent_with_a_gap": 100.0}, "partly_crystallised": false, "strongest_bragg_peak_of_the_cations": 0.458, "closest_pair_across_without_hydrogen": {"atoms": "S–O", "angstrom": 2.82}, "hydrogens_on_no_anion": 0, "quench_ps": 13.8, "structure_from_learned_potential": {"lattice_angstrom": [[11.0, 0.0, 0.0], [-5.5, 9.526, 0.0], [0.0, 0.0, 24.908]], "sites_fractional": [["Mo", 0.1886, 0.6713, 0.0605], ["S", 0.8552, 0.3377, 0.9994], ["S", 0.8544, 0.3374, 0.1238], ["Mo", 0.3561, 0.0056, 0.0601], ["S", 0.021, 0.6713, 0.999], ["S", 0.0226, 0.6723, 0.1235], ["Mo", 0.1876, 0.1711, 0.0612], ["S", 0.8543, 0.8369, 0.9986], ["S", 0.8547, 0.8385, 0.1233], ["Mo", 0.3552, 0.5055, 0.0616], ["S", 0.0218, 0.1719, 0.9986], ["S", 0.0204, 0.1706, 0.1234], ["Mo", 0.5235, 0.8381, 0.0595], ["S", 0.1878, 0.5037, 0.9989], ["S", 0.1879, 0.5056, 0.1237], ["Mo", 0.5235, 0.3385, 0.062], ["S", 0.1877, 0.0052, 0.9983], ["S", 0.1891, 0.0048, 0.1232], ["Mo", 0.6881, 0.6703, 0.0612], ["S", 0.3571, 0.3392, 0.0005], ["S", 0.3547, 0.3381, 0.1239], ["Mo", 0.8545, 0.0045, 0.0606], ["S", 0.5217, 0.6694, 0.9983], ["S", 0.5223, 0.6731, 0.1232], ["Mo", 0.6884, 0.171, 0.0611], ["S", 0.3552, 0.8381, 0.9974], ["S", 0.3589, 0.8393, 0.1208], ["Mo", 0.8543, 0.5042, 0.0615], ["S", 0.5232, 0.1735, 0.9986], ["S", 0.5216, 0.1703, 0.1236], ["Mo", 0.0212, 0.838, 0.061], ["S", 0.6881, 0.5041, 0.9993], ["S", 0.6888, 0.5054, 0.1242], ["Mo", 0.021, 0.3376, 0.0614], ["S", 0.6898, 0.006, 0.9978], ["S", 0.6878, 0.0038, 0.1228], ["Zr", 0.7469, 0.1287, 0.4549], ["Zr", 0.7842, 0.5043, 0.4664], ["O", 0.6664, 0.9098, 0.4436], ["Zr", 0.4635, 0.5122, 0.4968], ["O", 0.8203, 0.3344, 0.4694], ["O", 0.8808, 0.0242, 0.3152], ["O", 0.6007, 0.1014, 0.652], ["O", 0.9061, 0.868, 0.4048], ["O", 0.1397, 0.2191, 0.6313], ["O", 0.7343, 0.684, 0.314], ["O", 0.3091, 0.0053, 0.6971], ["Zr", 0.7913, 0.9308, 0.7006], ["O", 0.9294, 0.5443, 0.5277], ["N", 0.8538, 0.497, 0.886], ["Zr", 0.3015, 0.7311, 0.5356], ["O", 0.3832, 0.1084, 0.2962], ["O", 0.3124, 0.559, 0.5181], ["Zr", 0.5604, 0.3713, 0.6007], ["N", 0.8569, 0.1439, 0.7082], ["O", 0.4016, 0.2656, 0.655], ["Zr", 0.036, 0.8159, 0.5449], ["Zr", 0.2506, 0.1862, 0.3194], ["N", 0.2416, 0.2135, 0.7546], ["Zr", 0.5358, 0.1741, 0.3554], ["O", 0.6646, 0.3977, 0.682], ["O", 0.7963, 0.917, 0.6163], ["Zr", 0.9127, 0.8639, 0.3277], ["O", 0.0117, 0.0074, 0.7024], ["O", 0.5913, 0.4117, 0.5148], ["O", 0.1516, 0.571, 0.5897], ["O", 0.3936, 0.9198, 0.3556], ["O", 0.1958, 0.4395, 0.6913], ["O", 0.489, 0.8625, 0.5718], ["Zr", 0.6072, 0.5256, 0.359], ["O", 0.862, 0.5508, 0.3926], ["Zr", 0.2766, 0.0728, 0.6193], ["Zr", 0.1217, 0.6867, 0.6534], ["O", 0.5411, 0.0894, 0.4833], ["Zr", 0.4385, 0.2094, 0.4785], ["Zr", 0.1088, 0.1564, 0.4634], ["O", 0.1096, 0.9719, 0.8194], ["O", 0.4528, 0.6722, 0.7902], ["O", 0.1572, 0.3002, 0.2951], ["O", 0.2006, 0.0297, 0.4797], ["O", 0.3721, 0.7994, 0.4524], ["O", 0.4092, 0.3895, 0.3324], ["Zr", 0.2252, 0.4219, 0.5985], ["O", 0.288, 0.3035, 0.8801], ["O", 0.6433, 0.3704, 0.3135], ["O", 0.5298, 0.2769, 0.7966], ["O", 0.3985, 0.5992, 0.6291], ["O", 0.0074, 0.2055, 0.8002], ["O", 0.747, 0.22, 0.8576], ["Zr", 0.7771, 0.8164, 0.4668], ["Zr", 0.1573, 0.1709, 0.8291], ["Zr", 0.0196, 0.5519, 0.3483], ["O", 0.5789, 0.0308, 0.7678], ["Zr", 0.4552, 0.322, 0.7337], ["O", 0.6651, 0.5956, 0.6189], ["Zr", 0.287, 0.5126, 0.3332], ["O", 0.0893, 0.0008, 0.5836], ["O", 0.5893, 0.3301, 0.4167], ["O", 0.9582, 0.7148, 0.6147], ["O", 0.7047, 0.5682, 0.8156], ["Zr", 0.2572, 0.8977, 0.4298], ["N", 0.7821, 0.1247, 0.5393], ["Zr", 0.7293, 0.3947, 0.8204], ["O", 0.9358, 0.9922, 0.5068], ["Zr", 0.5075, 0.8398, 0.391], ["O", 0.5066, 0.5214, 0.7298], ["O", 0.399, 0.411, 0.5695], ["O", 0.1236, 0.7843, 0.3754], ["O", 0.2742, 0.8425, 0.2256], ["Zr", 0.13, 0.9491, 0.7419], ["O", 0.0336, 0.7514, 0.7151], ["N", 0.4733, 0.65, 0.3691], ["Zr", 0.4793, 0.9464, 0.7038], ["O", 0.8044, 0.323, 0.7597], ["O", 0.6548, 0.0905, 0.3772], ["O", 0.7773, 0.7368, 0.7203], ["Zr", 0.7998, 0.2921, 0.6742], ["O", 0.2231, 0.6464, 0.3087], ["Zr", 0.0837, 0.2322, 0.7115], ["O", 0.7274, 0.317, 0.5893], ["O", 0.3606, 0.1076, 0.4022], ["O", 0.2911, 0.7441, 0.703], ["O", 0.6425, 0.5952, 0.4378], ["O", 0.1206, 0.4441, 0.3809], ["O", 0.8632, 0.7122, 0.5009], ["Zr", 0.9122, 0.3654, 0.5471], ["Zr", 0.7873, 0.1288, 0.7898], ["Zr", 0.9525, 0.101, 0.58], ["O", 0.9369, 0.5046, 0.6704], ["O", 0.1343, 0.1584, 0.3828], ["Zr", 0.6424, 0.6913, 0.7846], ["O", 0.2301, 0.8533, 0.5981], ["O", 0.163, 0.7763, 0.4977], ["O", 0.9392, 0.1749, 0.4262], ["Zr", 0.5939, 0.7413, 0.6055], ["O", 0.9544, 0.2928, 0.6182], ["O", 0.7571, 0.9195, 0.7854], ["O", 0.0872, 0.2774, 0.5304], ["Zr", 0.8162, 0.612, 0.6734], ["Zr", 0.5879, 0.083, 0.5665], ["Zr", 0.9777, 0.221, 0.3445], ["O", 0.1151, 0.975, 0.2965], ["O", 0.004, 0.694, 0.2885], ["O", 0.6087, 0.7107, 0.5258], ["Zr", 0.2341, 0.8727, 0.2989], ["N", 0.4347, 0.1582, 0.5654], ["N", 0.9062, 0.3558, 0.312], ["Zr", 0.3834, 0.6196, 0.7142], ["N", 0.5706, 0.8172, 0.6879], ["O", 0.3252, 0.3162, 0.4646], ["H", 0.2624, 0.7538, 0.2144], ["H", 0.86, 0.3263, 0.2752], ["H", 0.9762, 0.6622, 0.2522], ["H", 0.7418, 0.395, 0.3134], ["H", 0.7515, 0.2148, 0.896], ["H", 0.9104, 0.4676, 0.9089], ["H", 0.3502, 0.3516, 0.9094], ["H", 0.8703, 0.5911, 0.8988]]}, "structure_after_r2scan": {"lattice_angstrom": [[11.0, 0.0, 0.0], [-5.5, 9.526, 0.0], [0.0, 0.0, 24.908]], "sites_fractional": [["Mo", 0.2335, 0.682, 0.068], ["S", 0.8999, 0.3489, 0.0057], ["S", 0.8995, 0.3482, 0.1311], ["Mo", 0.3998, 0.0153, 0.068], ["S", 0.066, 0.6819, 0.0057], ["S", 0.0666, 0.6817, 0.1309], ["Mo", 0.2327, 0.1817, 0.0682], ["S", 0.8996, 0.8482, 0.0061], ["S", 0.9006, 0.8494, 0.1316], ["Mo", 0.4, 0.5158, 0.0684], ["S", 0.0664, 0.182, 0.0056], ["S", 0.0667, 0.182, 0.1313], ["Mo", 0.5673, 0.8487, 0.0672], ["S", 0.2332, 0.5149, 0.0056], ["S", 0.2334, 0.5158, 0.1312], ["Mo", 0.567, 0.3487, 0.069], ["S", 0.2327, 0.0151, 0.0055], ["S", 0.2339, 0.0162, 0.1309], ["Mo", 0.7331, 0.6819, 0.0691], ["S", 0.4008, 0.349, 0.0063], ["S", 0.3992, 0.3485, 0.1313], ["Mo", 0.9003, 0.0158, 0.0684], ["S", 0.5673, 0.681, 0.0054], ["S", 0.5661, 0.6829, 0.1311], ["Mo", 0.7329, 0.1818, 0.0682], ["S", 0.3997, 0.8487, 0.0048], ["S", 0.4026, 0.849, 0.1295], ["Mo", 0.8995, 0.5153, 0.0685], ["S", 0.5667, 0.1829, 0.0056], ["S", 0.5662, 0.1809, 0.1312], ["Mo", 0.067, 0.849, 0.0686], ["S", 0.7326, 0.5158, 0.0066], ["S", 0.7335, 0.5152, 0.1319], ["Mo", 0.0667, 0.3485, 0.0685], ["S", 0.7346, 0.0164, 0.0051], ["S", 0.7326, 0.0148, 0.1307], ["Zr", 0.7446, 0.1602, 0.4533], ["Zr", 0.7798, 0.5053, 0.4673], ["O", 0.6661, 0.9304, 0.4448], ["Zr", 0.4687, 0.5121, 0.4943], ["O", 0.857, 0.3661, 0.4786], ["O", 0.8824, 0.0503, 0.3069], ["O", 0.59, 0.0736, 0.6538], ["O", 0.8344, 0.8292, 0.3865], ["O", 0.148, 0.2145, 0.6209], ["O", 0.7231, 0.7072, 0.2903], ["O", 0.2448, 0.9613, 0.6873], ["Zr", 0.7887, 0.9311, 0.6973], ["O", 0.8829, 0.5479, 0.5444], ["N", 0.7893, 0.4736, 0.8824], ["Zr", 0.2931, 0.7255, 0.5307], ["O", 0.3819, 0.1342, 0.2965], ["O", 0.3124, 0.555, 0.5133], ["Zr", 0.545, 0.3568, 0.6039], ["N", 0.8576, 0.1402, 0.7164], ["O", 0.3866, 0.2546, 0.6607], ["Zr", 0.0115, 0.77, 0.5494], ["Zr", 0.2497, 0.2155, 0.3128], ["N", 0.2338, 0.2774, 0.7519], ["Zr", 0.5377, 0.1899, 0.3567], ["O", 0.6468, 0.3769, 0.6855], ["O", 0.7737, 0.9147, 0.6139], ["Zr", 0.8985, 0.8785, 0.313], ["O", 0.0119, 0.0146, 0.6914], ["O", 0.5835, 0.4068, 0.5163], ["O", 0.1127, 0.5311, 0.577], ["O", 0.3893, 0.9381, 0.3544], ["O", 0.1625, 0.4443, 0.6754], ["O", 0.4835, 0.8543, 0.5666], ["Zr", 0.6008, 0.5842, 0.3484], ["O", 0.8772, 0.5598, 0.3979], ["Zr", 0.2411, 0.0732, 0.6201], ["Zr", 0.1084, 0.6462, 0.6528], ["O", 0.5259, 0.077, 0.4868], ["Zr", 0.4351, 0.2069, 0.4817], ["Zr", 0.1084, 0.168, 0.4585], ["O", 0.1012, 0.9666, 0.8], ["O", 0.428, 0.6379, 0.7862], ["O", 0.1524, 0.3267, 0.2894], ["O", 0.1975, 0.0414, 0.4745], ["O", 0.3648, 0.8069, 0.4499], ["O", 0.4055, 0.4235, 0.326], ["Zr", 0.2211, 0.4195, 0.5866], ["O", 0.253, 0.2408, 0.8871], ["O", 0.6334, 0.4017, 0.3268], ["O", 0.4757, 0.2364, 0.7957], ["O", 0.3741, 0.6136, 0.6227], ["O", 0.9685, 0.1592, 0.8266], ["O", 0.7086, 0.193, 0.8588], ["Zr", 0.7661, 0.82, 0.4618], ["Zr", 0.1476, 0.1606, 0.8216], ["Zr", 0.0183, 0.5741, 0.3455], ["O", 0.5646, 0.01, 0.7688], ["Zr", 0.446, 0.3361, 0.7361], ["O", 0.6719, 0.5923, 0.6205], ["Zr", 0.2824, 0.5367, 0.3258], ["O", 0.0572, 0.9679, 0.5776], ["O", 0.6205, 0.3021, 0.4289], ["O", 0.969, 0.7219, 0.6309], ["O", 0.6482, 0.5167, 0.7914], ["Zr", 0.2478, 0.9068, 0.4295], ["N", 0.7748, 0.1311, 0.5362], ["Zr", 0.6786, 0.351, 0.8169], ["O", 0.9259, 0.0021, 0.4942], ["Zr", 0.5109, 0.8677, 0.3907], ["O", 0.5095, 0.5353, 0.709], ["O", 0.4118, 0.4315, 0.5732], ["O", 0.1196, 0.8064, 0.3714], ["O", 0.2676, 0.8628, 0.2237], ["Zr", 0.0616, 0.8791, 0.7296], ["O", 0.0053, 0.6741, 0.724], ["N", 0.4777, 0.6819, 0.3597], ["Zr", 0.4668, 0.9217, 0.7061], ["O", 0.7799, 0.3016, 0.7615], ["O", 0.6529, 0.0972, 0.374], ["O", 0.8131, 0.7563, 0.7203], ["Zr", 0.7723, 0.2629, 0.678], ["O", 0.2182, 0.6694, 0.3018], ["Zr", 0.0741, 0.2335, 0.6956], ["O", 0.6978, 0.2921, 0.5932], ["O", 0.3691, 0.1239, 0.4038], ["O", 0.2796, 0.7281, 0.7047], ["O", 0.6263, 0.5831, 0.4331], ["O", 0.1218, 0.4694, 0.3757], ["O", 0.8733, 0.7275, 0.4891], ["Zr", 0.8965, 0.3704, 0.559], ["Zr", 0.7786, 0.107, 0.7962], ["Zr", 0.9332, 0.0868, 0.5698], ["O", 0.9081, 0.4666, 0.6552], ["O", 0.1367, 0.1821, 0.3775], ["Zr", 0.6197, 0.6829, 0.7717], ["O", 0.2073, 0.7938, 0.593], ["O", 0.1478, 0.7683, 0.4936], ["O", 0.931, 0.1925, 0.4204], ["Zr", 0.5821, 0.7206, 0.6049], ["O", 0.9287, 0.2478, 0.6216], ["O", 0.7406, 0.9025, 0.783], ["O", 0.086, 0.2706, 0.527], ["Zr", 0.8058, 0.5881, 0.6786], ["Zr", 0.5755, 0.0687, 0.5654], ["Zr", 0.9704, 0.2408, 0.3403], ["O", 0.1134, 0.0006, 0.2926], ["O", 0.9927, 0.7178, 0.2863], ["O", 0.6149, 0.711, 0.5246], ["Zr", 0.2327, 0.9012, 0.2978], ["N", 0.4105, 0.1485, 0.5682], ["N", 0.8948, 0.3745, 0.3114], ["Zr", 0.3545, 0.5906, 0.7096], ["N", 0.5653, 0.7961, 0.6928], ["O", 0.3266, 0.3198, 0.4653], ["H", 0.259, 0.7714, 0.2209], ["H", 0.8317, 0.3399, 0.2783], ["H", 0.9636, 0.6831, 0.2502], ["H", 0.7332, 0.4317, 0.3277], ["H", 0.7274, 0.1974, 0.8966], ["H", 0.8537, 0.456, 0.9063], ["H", 0.3301, 0.2792, 0.9118], ["H", 0.8041, 0.5696, 0.8917]]}, "definitions": "The barrier for holes is the channel's valence edge less the insulator's, and that for electrons is the insulator's conduction edge less the channel's. By our own rule, the glass's valence edge passes over one filled level for every 20 anions, which in oxides usually puts it 0.2 to 0.7 eV under the highest, and with nitrogen can put it further. Its conduction edge passes over up to as many empty levels that are spread over fewer than ten atoms.", "run_times": ["r²SCAN and HSE06 on the channel in our DFT code, 2 runs (3 to 12 atoms): 8 to 30 s each on 16 vCPUs (AMD EPYC, Intel Xeon).", "melt, quench and vibrations of the glass with PET-MAD, 6 runs (99 atoms): 1,173 to 2,043 s each on 4 vCPUs (AMD EPYC, Intel Xeon).", "r²SCAN relaxation of the glass in our DFT code, 6 runs (99 atoms): 108 to 392 s each on 16 vCPUs (AMD EPYC).", "levels of the glass in our DFT code, once with HSE06 and twice with dielectric-dependent PBE0, 6 runs (99 atoms): 217 to 528 s each on 16 vCPUs (AMD EPYC, Intel Xeon).", "melt and quench of the film with PET-MAD, 16 runs (122 atoms): 1,449 to 2,379 s each on 4 vCPUs (AMD EPYC).", "relaxation of the sheet on the film with PET-MAD and D3, 16 runs (158 atoms): 440 to 732 s each on 4 vCPUs (AMD EPYC).", "r²SCAN+rVV10 relaxation of the stack in our DFT code, 16 runs (158 atoms): 68 to 264 s each on 16 vCPUs (AMD EPYC, Intel Xeon)."]}